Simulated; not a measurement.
{"formula": "SnTa2O6", "space_group": "C2/c", "property": "Seebeck coefficient against doping and temperature", "of": {"carriers": "holes"}, "method": {"name": "Boltzmann equation at a constant relaxation time, on HSE06's bands with spin–orbit coupling, as our own script fitted them to its levels and r²SCAN's", "program": "The DFT code and BoltzTraP2 26.3.1", "known_error": "In our only tests with gaps over 1 eV in r²SCAN, on three oxides and TiCoSb, whose gaps reach 2.2 eV, it fell short of all 14 measured coefficients, typically by a third. Our checks add no k-points between the lines that a note describes, so a value can occasionally be off by several times what they show, above all where many bands cross near an edge, as in a supercell."}, "notes": ["Each mass is that of one parabolic band with as many holes and the same conductivity or Seebeck coefficient.", "The values without an axis are for grains of all orientations side by side. In so low a symmetry the axes are the conductivity's principal ones, which are found anew at each doping and temperature.", "While one sign of carrier conducts, the coefficient depends on how the relaxation time changes with energy, and not on its length. The second set of values has scattering in proportion to the density of states, which in doped crystals missed measurements by more, nearly always falling short, and sometimes had the wrong sign.", "The highest power factor is sought among the dopings of 10¹⁷ to 10²¹ per cm³ that give the coefficient the carriers' own sign, and leave the Fermi level within 0.5 eV of the gap.", "Doping only moves the Fermi level in the static crystal's bands, which is crude at 10²¹ per cm³. Phonon drag and polarons are left out, and whether the crystal can be so doped or so heated isn't calculated.", "The remaining notes are on the crystal's structure and ground state.", "The gap in r²SCAN is typically 20 to 30% too narrow, by our tests."], "values": {"net_doping_per_cm3": [1e+18, 1e+19, 1e+20, 1e+21], "seebeck_coefficient_microvolt_per_K": {"300 K": [558, 361, 171, 40], "600 K": [638, 440, 245, 78], "900 K": [684, 486, 289, 108]}, "seebeck_coefficient_with_scattering_by_density_of_states_microvolt_per_K": {"300 K": [523, 325, 138, 6], "600 K": [595, 397, 202, 35], "900 K": [638, 440, 243, 64]}, "seebeck_coefficient_by_axis_microvolt_per_K": {"best conducting": {"300 K": [553, 356, 166, 36], "600 K": [630, 432, 237, 74], "900 K": [676, 478, 281, 107]}, "second": {"300 K": [563, 365, 175, 36], "600 K": [643, 445, 249, 66], "900 K": [684, 486, 288, 88]}, "third": {"300 K": [592, 395, 202, 63], "600 K": [679, 481, 285, 112], "900 K": [724, 525, 328, 137]}}, "conductivity_over_relaxation_time_1e18_per_ohm_m_s": {"300 K": [0.024, 0.24, 2.3, 17], "600 K": [0.021, 0.21, 2.0, 16], "900 K": [0.018, 0.18, 1.8, 14]}, "conductivity_over_relaxation_time_by_axis_1e18_per_ohm_m_s": {"best conducting": {"300 K": [0.05, 0.5, 4.8, 32], "600 K": [0.042, 0.42, 4.0, 29], "900 K": [0.035, 0.34, 3.3, 26]}, "second": {"300 K": [0.016, 0.16, 1.5, 12], "600 K": [0.014, 0.14, 1.4, 10], "900 K": [0.012, 0.12, 1.2, 9.0]}, "third": {"300 K": [0.0057, 0.057, 0.62, 7.8], "600 K": [0.0068, 0.068, 0.7, 7.6], "900 K": [0.007, 0.07, 0.71, 7.1]}}, "fermi_level_below_the_valence_band_top_eV": {"300 K": [-0.11, -0.05, 0.03, 0.2], "600 K": [-0.27, -0.15, -0.02, 0.18], "900 K": [-0.45, -0.27, -0.09, 0.16]}, "conductivity_mass_in_electron_masses": {"300 K": [1.2, 1.2, 1.2, 1.6], "600 K": [1.3, 1.3, 1.4, 1.8], "900 K": [1.6, 1.6, 1.6, 2.0]}, "seebeck_mass_in_electron_masses": {"300 K": [1.7, 1.7, 1.6, 1.3], "600 K": [1.5, 1.5, 1.5, 1.4], "900 K": [1.5, 1.5, 1.4, 1.3]}, "highest_power_factor_over_relaxation_time_1e10_W_per_m_K2_s": {"300 K": 6.9, "600 K": 14, "900 K": 20}, "doping_at_that_power_factor_per_cm3": {"300 K": 1e+20, "600 K": 3e+20, "900 K": 4e+20}, "seebeck_coefficient_at_that_power_factor_microvolt_per_K": {"300 K": 154, "600 K": 166, "900 K": 173}, "gap_of_these_bands_eV": 3.03}, "structure": {"cell": {"a": 17.264, "b": 4.87, "c": 5.556, "beta": 91.38}, "sites": [["Sn", "4e", 0, 0.2289, 0.25], ["Ta", "8f", 0.1699, 0.2434, 0.6635], ["O", "8f", 0.073, 0.08, 0.5945], ["O", "8f", 0.1442, 0.4594, 0.9279], ["O", "8f", 0.2188, 0.062, 0.3515]], "relaxed_in": "r²SCAN", "starting_structure": "a calculated one from the Materials Project"}, "ground_state": {"method": "r²SCAN", "program": "dft", "energy_above_hull_meV_per_atom": 0, "magnetic_order": "none"}, "notes_on_the_results": {"notes": ["The bands are r²SCAN's, corrected by a fit to HSE06's own levels at 39 k-points. Near the edges the fit misses a point that is left out of it by about 2 meV, on average.", "The bands have a gap of 3.03 eV, against a gap of 2.41 eV in r²SCAN with spin–orbit coupling.", "Within 0.3 eV of their top, the valence bands have maxima at the zone-boundary point k = (1, 0, 0) (one valley). Here k is in the reciprocal axes of the conventional cell. Valleys with a barrier of under 15 meV between them count as one. Where two bands cross, the interpolation can make the crossing look like a valley.", "The sums count the calculated bands' states within 1.2 eV of the band edges, with BoltzTraP2's limit on the Fermi function's argument (fd._FD_XMAX) set to 60. For the second set, our script finds the mean squared velocity at each energy in bins of 0.005 meV, on up to eight randomly shifted k-meshes.", "BoltzTraP2 interpolated the bands from 1,097 k-points that symmetry leaves distinct, and misses further points near the edges by about 1 meV. The crystal's lattice planes lie up to 8.6 Å apart, so each k-point near a band edge was put on a line of 16 across the zone, at right angles to those planes. As a check, the sums were repeated with lines of half as many, and with a Fourier series that is smoother from one line to the next, each time with other random shifts. That changes the given tables of Seebeck coefficients and conductivities by 1% or less, with a coefficient's size taken as at least 86 μV/K and at most 500.", "The remaining notes are on the crystal's structure and ground state.", "The crystal's relaxation began in space group Cc with 18 atoms in the primitive cell, and ended within 0.03 Å of the higher symmetry of space group C2/c."]}, "run_times": {"this_property": ["r²SCAN+SOC single point with band energies, 15 runs (18 atoms, 36 k-points): from 54 s (bands at 65 k-points) to 7.6 min (bands at 92 k-points) on 16 vCPUs, summing to 48 min.", "Gaussian-process model of a hybrid's correction to the bands, 3 runs: 1 s each on 4 vCPUs (Intel Xeon), summing to 3 s.", "HSE06+SOC single point with band energies, 3 runs (18 atoms, 25 k-points, light settings): from 7.5 min (bands at 12 k-points) to 14 min (bands at 9 k-points) on 16 vCPUs, summing to 33 min.", "BoltzTraP2, band interpolation and Boltzmann transport, 3 runs (18 atoms, 8 bands): from 12 s (555 irreducible k-points) to 20 s (1,097 irreducible k-points) on 4 vCPUs (AMD EPYC), summing to 49 s.", "BoltzTraP2, band interpolation and search for valleys (18 atoms, 8 bands, 177 irreducible k-points): 2 s on 4 vCPUs (AMD EPYC).", "Together these used 22 vCPU-hours."]}}